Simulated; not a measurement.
{"formula": "AgZrSi2O7", "space_group": "C2", "property": "lattice thermal conductivity", "of": {"temperature_K": 300}, "method": {"name": "the phonons' Boltzmann equation with three-phonon, four-phonon and isotope scattering but none by spins, and wave-like tunnelling between branches, on forces from r²SCAN", "program": "The DFT code, phono3py 4.13 and FourPhonon 1.3, with our own scripts for the force constants", "known_error": "In our test of r²SCAN near 300 K on 7 crystals with such strongly damped phonons, it was typically a factor of 1.4 from the measured value, and mostly too low. None of those was a metal or a magnet, or held hydrogen."}, "notes": ["The crystal is taken as perfectly ordered, and any mixing of its elements on one kind of site, as in a solid solution, would usually lower the conductivity, and greatly if their masses differ widely.", "The conductivity is a mean over directions, for the perfect lattice as it is at 0 K, whether or not that survives to this temperature.", "The force constants were fitted to the forces in 70 randomly displaced supercells, with Born charges found by perturbation theory with PBEsol+U, on the crystal as relaxed in that, with a U of 5 eV on Ag.", "The forces are those of the antiferromagnetic state that was calculated, at 0 K. Heat that the spins carry is left out, and so is their scattering of phonons. That scattering would lower the lattice's part, above all where the spins are disordered. In our test at 300 K, MnF₂, MnO and MnTe, and NiO and Fe₂O₃ with a U, came out at 0.7 to 1.4 times their measured conductivities, but Cr₂O₃ at 3.4 times.", "The strongest bonds set the cubic forces' share, which says little of a loosely held atom.", "The carriers' medians are weighted by the heat that each mode carries, and that of the free path needn't be the product of the other two. These medians follow whichever modes still carry the heat, so more scattering can raise them.", "Branches are counted from the lowest at each wavevector.", "The phonons' mesh has 770 wavevectors, and a listed mode's share of the heat is that of all its equivalent wavevectors together. The modes nearest Γ also stand for the longer waves that the mesh misses, so their shares, and those of the lowest frequencies, depend on the mesh. The four-phonon rates are sampled at random, so the lifetime and share of a mode that is scattered mostly that way can be far off.", "Tunnelling between branches is in the conductivity, and is left out of the shares of the heat and of the medians.", "The heat capacity and the diffusivity too are the vibrations' alone.", "Wavevectors q are in the reciprocal axes of the conventional cell. After ≡ comes the shortest equivalent one.", "The remaining notes are on the crystal's structure and ground state.", "r²SCAN can choose the wrong magnetic order, or give one to a crystal that really has none."], "caution": "Some of these results are doubtful; see the notes after them.", "structure": {"cell": {"a": 6.837, "b": 8.579, "c": 4.77, "beta": 103.77}, "sites": [["Ag", "2a", 0, 0, 0], ["Zr", "2a", 0, 0.6168, 0], ["Si", "4c", 0.2041, 0.2903, 0.4141], ["O", "2b", 0, 0.2321, 0.5], ["O", "4c", 0.1214, 0.8015, 0.2866], ["O", "4c", 0.1718, 0.4559, 0.251], ["O", "4c", 0.2463, 0.6535, 0.7999]], "relaxed_in": "r²SCAN", "starting_structure": "a calculated one from the Open Quantum Materials Database"}, "values": {"conductivity_W_per_m_K": 2.2, "conductivity_by_axis_W_per_m_K": {"a": 2.1, "b": 2.0, "c": 2.3}, "isotopically_pure_conductivity_W_per_m_K": 2.2, "conductivity_in_100_nm_grains_W_per_m_K": 1.9, "conductivity_by_axis_within_one_100_nm_grain_W_per_m_K": {"a": 1.9, "b": 1.7, "c": 2.0}, "frequency_below_which_heat_is_carried_in_100_nm_grains_cm-1": {"50%": 90, "90%": 321}, "percent_of_heat_by_the_lowest_three_branches_in_100_nm_grains": 51, "lattice_thermal_diffusivity_mm2_per_s": 0.93, "isochoric_heat_capacity_MJ_per_m3_K": 2.32, "heat_carriers": {"median_free_path_nm": 5.8, "median_speed_km_per_s": 3.1, "median_lifetime_ps": 1.8, "percent_of_heat_capacity_that_carries_half_the_heat": 1.6}, "frequency_below_which_heat_is_carried_cm-1": {"50%": 81, "90%": 291}, "percent_of_heat_by_frequency_cm-1": {"0 to 50": 25, "50 to 100": 38, "100 to 150": 13, "150 to 200": 8, "200 to 250": 4, "250 to 300": 2, "300 to 350": 2, "350 to 400": 1, "400 to 450": 2, "over 450": 4}, "percent_of_heat_by_branch": {"1": 7, "2": 33, "3": 14, "4": 16, "5": 3, "6": 3, "7 to 33": 24}, "modes_that_carry_the_most_heat": [{"branch": 4, "at": "q = (0, 1/5, 0)", "equivalent_wavevectors": 2, "frequency_cm-1": 56, "speed_km_per_s": 6.9, "lifetime_ps": 10, "percent_of_heat": 4.6}, {"branch": 2, "at": "q = (0, 1/5, 1/11)", "equivalent_wavevectors": 4, "frequency_cm-1": 33, "speed_km_per_s": 3.4, "lifetime_ps": 25, "percent_of_heat": 4.3}, {"branch": 2, "at": "q = (1/7, 0, −1/11)", "equivalent_wavevectors": 2, "frequency_cm-1": 28, "speed_km_per_s": 3.4, "lifetime_ps": 35, "percent_of_heat": 3.1}, {"branch": 2, "at": "q = (0, 0, 1/11)", "equivalent_wavevectors": 2, "frequency_cm-1": 27, "speed_km_per_s": 4.5, "lifetime_ps": 22, "percent_of_heat": 3.1}, {"branch": 4, "at": "q = (0, 1/5, 1/11)", "equivalent_wavevectors": 4, "frequency_cm-1": 78, "speed_km_per_s": 6.6, "lifetime_ps": 3.3, "percent_of_heat": 2.1}, {"branch": 4, "at": "q = (1/7, 1/5, 0)", "equivalent_wavevectors": 4, "frequency_cm-1": 75, "speed_km_per_s": 6.4, "lifetime_ps": 3.1, "percent_of_heat": 1.8}, {"branch": 2, "at": "q = (1/7, 1/5, 0)", "equivalent_wavevectors": 4, "frequency_cm-1": 37, "speed_km_per_s": 3.5, "lifetime_ps": 8.3, "percent_of_heat": 1.5}, {"branch": 1, "at": "q = (1/7, 0, −1/11)", "equivalent_wavevectors": 2, "frequency_cm-1": 25, "speed_km_per_s": 3.0, "lifetime_ps": 20, "percent_of_heat": 1.4}], "heat_capacity_weighted_anharmonic_linewidth_percent_of_frequency": 4.4, "cubic_forces_at_classical_thermal_displacements_percent_of_harmonic": 14, "four_phonon_percent_of_heat_carrying_phonons_scattering": 19, "tunnelling_percent_of_conductivity": 18}, "ground_state": {"method": "r²SCAN", "program": "dft", "energy_above_hull_meV_per_atom": 72, "magnetic_order": "antiferromagnetic"}, "notes_on_the_results": {"notes": ["The conductivity would be 30% higher without four-phonon scattering, and 1% lower in the relaxation-time approximation.", "Our own correction for the longest sound waves, which phono3py's mesh samples poorly, gives 10% of the conductivity.", "The grains' walls are taken to scatter every phonon. The conductivity in grains includes 0.39 W/(m K) of tunnelling, which was calculated again with the walls' scattering added to the modes' widths. The values by axis within one grain include tunnelling.", "Tunnelling isn't calculated again for the mean values without four-phonon scattering and with one isotope of each element, but is held at 0.39 W/(m K).", "By the fitted force constants, the lowest optical mode at Γ is 26 cm⁻¹, with 68% of its kinetic energy on Ag and 18% on O; and the lowest mode of the waves that double the cell, at the zone-boundary point q = (1, 0, 0) ≡ (0, 1, 0), is 20 cm⁻¹, with 93% of its kinetic energy on Ag. Under 40 cm⁻¹ the fit can be off by tens of cm⁻¹, and can hide a weak instability. A mode can be low because its atoms are heavy, so these shares needn't show which atom is held most loosely.", "At 300 K its phonons are strongly damped. Heat then also shifts their frequencies, which is left out, and can change the value by a third or more.", "In its harmonic spectrum, by frozen waves, a mode at Γ or on the zone's boundary is too soft, beside the calculation's noise, to be sure of its frequency or that it's real.", "The remaining notes are on the crystal's structure and ground state.", "Without a U, the gap in r²SCAN of a compound with moments on an open d shell can be several times too narrow."]}, "run_times": {"this_property": ["Drawing of randomly displaced supercells: 2 s on 4 vCPUs (AMD EPYC).", "r²SCAN single point, 74 runs (spin-polarised): from 10 s (66 atoms, 2×2×2 k-mesh) to 85 s (110 atoms, 2×2×2 k-mesh) on 16 vCPUs, summing to 44 min.", "PBEsol+U single point, 4 runs (22 atoms, spin-polarised): from 15 s (20 k-points, light settings) to 25 s (36 k-points) on 4 vCPUs (Intel Xeon), summing to 80 s.", "PBEsol+U single point, 2 runs (22 atoms, spin-polarised): 17 s (160 k-points) and 18 s (144 k-points) on 16 vCPUs (Intel Xeon).", "PBEsol+U search for the lowest filling of the orbitals, 2 runs (22 atoms, 12 k-points, spin-polarised, light settings): 10 to 13 s each on 4 vCPUs (Intel Xeon).", "PBEsol+U relaxation (22 atoms, 72 k-points, spin-polarised, 6 steps): 14 s on 16 vCPUs (AMD EPYC).", "PBEsol+U single point with band energies, 3 runs (22 atoms, 144 k-points, spin-polarised): from 22 s (bands at 78 k-points) to 63 s (bands at 172 k-points) on 16 vCPUs, summing to 1.9 min.", "PBEsol+U DFPT permittivity and Born charges with their ground state (22 atoms, 90 k-points, further k-points of its own for the field's response, spin-polarised): 1.9 min on 16 vCPUs (Intel Xeon).", "phono3py and FourPhonon, phonon Boltzmann transport with three-phonon scattering and randomly sampled four-phonon processes, after a fit of force constants to given forces (11 atoms, 770 three-phonon q-points): 9.3 min on 16 vCPUs (AMD EPYC).", "Together these used 15 vCPU-hours."]}}